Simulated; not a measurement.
{"material": "amorphous Sn₆₃In₃₇ oxide", "nominal_atomic_percent": {"In": 13.14, "O": 64.48, "Sn": 22.38}, "how_its_cells_were_made": "The learned potential PET-MAD-S 1.6 cooled 6 melts of about 101 atoms (starting temperature 3400 to 4100 K) at 74 to 91 K/ps, with its pressure corrected to DFT's, to 45% of their starting temperature, and then to 300 K in a few ps. VASP, in r²SCAN+rVV10 without spin, then relaxed each glass's atoms and volume at 0 K. Springs kept the hot anions from pairing. So fast a quench leaves more disorder than a real glass has, and the composition may really crystallise or unmix.", "cell": "Number 2 of 6. One cell's values scatter about the glass's.", "atoms_in_the_cell": {"In": 12, "O": 62, "Sn": 22}, "structure": {"method": "A learned potential's quench, last relaxed in r²SCAN+rVV10 by our DFT code.", "cubic_cell_side_angstrom": 10.668, "positions_angstrom": {"In": [[9.53, 6.99, 8.98], [2.22, 2.25, 0.62], [5.85, 7.36, 2.88], [3.93, 5.47, 7.73], [7.52, 4.83, 1.19], [6.31, 10.65, 5.94], [1.33, 3.17, 3.97], [6.47, 7.5, 6.24], [9.05, 3.32, 8.07], [3.94, 0.08, 8.0], [6.31, 6.88, 9.57], [5.23, 3.16, 2.69]], "O": [[2.4, 5.48, 1.72], [10.5, 1.94, 4.9], [4.92, 7.4, 4.72], [5.51, 5.14, 2.28], [3.99, 3.48, 8.63], [7.77, 10.43, 7.49], [1.53, 3.77, 10.04], [5.1, 7.17, 0.84], [4.15, 3.19, 0.72], [0.82, 9.47, 9.56], [1.95, 4.81, 7.2], [0.07, 4.73, 4.82], [2.41, 8.28, 0.74], [8.95, 8.89, 10.16], [2.46, 10.01, 6.49], [5.36, 1.14, 2.32], [10.5, 9.05, 2.1], [3.42, 3.14, 3.79], [2.84, 0.27, 1.16], [7.06, 2.87, 0.62], [6.09, 8.92, 9.91], [7.53, 8.93, 5.19], [9.74, 5.25, 7.74], [0.86, 3.24, 1.96], [7.78, 0.33, 0.61], [8.87, 1.42, 2.5], [5.96, 6.11, 7.68], [3.49, 9.21, 9.28], [4.49, 0.42, 4.78], [10.38, 6.51, 2.51], [1.8, 6.98, 5.1], [2.54, 8.99, 3.76], [8.36, 3.19, 6.08], [8.12, 6.48, 10.61], [5.61, 0.88, 9.53], [10.57, 9.56, 4.81], [6.96, 3.52, 8.23], [0.2, 2.4, 7.92], [0.26, 0.99, 0.32], [7.83, 6.52, 2.55], [3.11, 7.35, 7.36], [8.23, 7.8, 7.58], [4.88, 9.33, 2.27], [1.88, 0.93, 3.68], [0.45, 6.65, 10.33], [6.14, 2.92, 4.62], [4.63, 4.31, 6.13], [7.45, 8.91, 2.34], [2.28, 1.21, 9.03], [5.77, 4.94, 10.26], [9.47, 4.04, 0.33], [9.82, 7.19, 5.18], [10.44, 10.54, 7.08], [7.55, 0.66, 4.42], [2.31, 2.15, 6.24], [5.04, 9.16, 6.75], [7.37, 5.75, 5.27], [5.16, 1.48, 7.0], [8.47, 3.99, 3.15], [8.94, 1.43, 9.31], [0.5, 7.56, 7.71], [3.36, 6.24, 9.66]], "Sn": [[1.08, 0.44, 5.5], [4.06, 5.35, 0.71], [9.02, 2.04, 0.63], [7.12, 0.18, 2.49], [3.59, 0.03, 3.09], [5.63, 2.9, 9.71], [6.61, 4.18, 6.27], [1.14, 9.82, 0.82], [4.32, 8.99, 0.39], [9.18, 9.08, 6.32], [0.67, 4.98, 0.82], [8.64, 2.33, 4.31], [2.02, 7.73, 9.14], [0.21, 0.62, 8.88], [2.05, 3.08, 8.16], [7.41, 10.37, 9.44], [4.21, 2.39, 5.48], [8.88, 7.94, 1.31], [3.36, 8.36, 5.65], [9.03, 5.68, 4.05], [0.52, 5.96, 6.41], [0.69, 7.99, 3.75]]}}, "density": {"method": "The volume that VASP's r²SCAN+rVV10 gave after the learned potential's quench.", "known_error": "It was 4% from the measured density (root mean square) in 45 oxide glasses and dense films.", "g_per_cm3": 6.81}, "thermal_conductivity": {"method": "Calculated by the harmonic theory of Allen and Feldman, in r²SCAN+rVV10 without spin, by our plane-wave PAW DFT code. That relaxed the cell's atoms again at its volume, to 0.003 eV/Å, and found its force constants by perturbation theory, at 500 eV and Γ. They were interpolated to 4×4×4 wavevectors, with the long-ranged forces of the Born charges. A mode's diffusivity sums its couplings to the others by the heat flux, and we gave that sum's delta function a Gaussian's standard deviation of 1.1 meV, which is four spacings of the lower half of the modes. The modes have Bose–Einstein statistics, and the structure is frozen at every temperature. Anharmonicity, the long free paths of sound waves, any electrons' heat and a film's interfaces are left out.", "known_error": "It usually reads low, and it failed its check on films. For about 55 bulk oxide glasses at room temperature, it gave a median 0.8 of the measured value, and 0.65 to 1.1 for eight in ten. About a quarter of those were measured as diffusivities, which we multiplied by our own heat capacities. For 19 oxide and nitride films the median was 0.8 too, but that range was 0.5 to 1.6, and it predicted the changes between one laboratory's films no better than assuming none. In–Zn and In–Ga–Zn oxides read 0.45 to 0.75, and no oxide of Hf or Zr could be checked. Other temperatures are nearly unchecked, and the cold values can be much lower still, as Si₃N₄'s was at 100 K.", "at_300_k_w_per_m_k": 0.829, "along_x_y_and_z_at_300_k_w_per_m_k": [0.865, 0.817, 0.806], "by_temperature_w_per_m_k": {"100 K": 0.447, "150 K": 0.598, "200 K": 0.704, "250 K": 0.778, "300 K": 0.829, "400 K": 0.892, "500 K": 0.926, "600 K": 0.946}}, "dielectric_response": {"method": "Perturbation theory in r²SCAN+rVV10 by our DFT code, on a shifted 2×2×2 mesh, with the ions' part from the harmonic modes at Γ. One soft mode can dominate that part in a cell.", "known_error": "These weren't themselves checked against measurements. In 356 oxide cells both constants were a median 2% above those of a method in VASP, whose static constant erred by about 25% against measured oxides. That one was 1.6 to 1.8 times too high for five of nine films with much La or Zr, and only 0.4 to 0.6 of the four highest measured constants, those of Nb₂O₅, SrTa₂O₆, LaLuO₃ and a bismuth borate.", "electronic_dielectric_constant": 4.49, "static_dielectric_constant": 16.1, "mean_born_charges_e": {"In": 3.36, "O": -2.12, "Sn": 4.15}}, "run_times": ["r²SCAN+rVV10 relaxation, perturbation theory with a field and Allen–Feldman sums in our DFT code (96 atoms): 582 s on 16 vCPUs (AMD EPYC)."]}